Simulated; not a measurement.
{"formula": "LaAgTeSe", "space_group": "R-3m", "property": "refractive index and optical absorption", "method": {"name": "r²SCAN+rVV10 by independent particles, moved to HSE06's gap, without excitons, local fields, phonons or spin–orbit coupling", "program": "dft", "known_error": "In our tests on 54 crystals with direct gaps over 1.2 eV, it missed the refractive index measured below the gap by 3% on average, while Abbe numbers were about a quarter too high, and absorption near the edge was often only half the measured."}, "notes": ["If p, d or f levels of Te form a band edge, spin–orbit coupling mixes them, which can brighten a weak or forbidden transition, though not one that parity forbids, and can shrink the spread between polarisations. r²SCAN+rVV10 misplaces the f levels of La, so the transitions from or to them are unreliable.", "The onsets share the error of HSE06's gap. In our tests on 80 compounds of Cu or Ag, HSE06 missed the measured gap by 0.35 eV on average, and was usually too narrow.", "Coordinates of k are in the reciprocal axes of the conventional cell.", "The remaining notes are on the crystal's structure and ground state.", "r²SCAN+rVV10 puts Cu's and Ag's filled d levels too high, so such a compound's gap is typically 0.6 to 1.1 eV too narrow, and can close.", "With spin–orbit coupling a gap in r²SCAN+rVV10 is usually too narrow, so it needn't be nearer the real one than the gap without."], "caution": "Some of these results are doubtful; see the notes after them.", "values": {"refractive_index_at_long_wavelengths": 2.84, "electronic_permittivity": 8.08, "refractive_index_at_589_nm": 3.22, "refractive_index_at_589_nm_by_polarisation": {"across c": 3.26, "along c": 3.14}, "birefringence_at_long_wavelengths": 0.055, "birefringence_at_589_nm": 0.116, "abbe_number": null, "onset_of_direct_absorption_at_1_per_μm_eV": 2.43, "onset_above_band_gap_eV": 0.24, "onset_of_direct_absorption_at_10_per_μm_eV": 2.85, "direct_absorption_at_589_nm_per_μm": 0, "efficiency_of_an_ideal_solar_cell_0.5_μm_thick_by_direct_absorption_percent": 13.2}, "structure": {"cell": {"a": 4.775, "c": 35.487}, "sites": [["Ag", "6c", 0, 0, 0.1947], ["La", "6c", 0, 0, 0.3899], ["Te", "6c", 0, 0, 0.1136], ["Se", "6c", 0, 0, 0.303]], "relaxed_in": "r²SCAN+rVV10", "starting_structure": "a calculated one from the Alexandria database"}, "ground_state": {"method": "r²SCAN+rVV10", "program": "dft", "energy_above_hull_meV_per_atom": 54, "magnetic_order": "none"}, "notes_on_the_results": {"notes": ["Every transition is moved up by 0.45 eV, which makes the least direct gap 2.28 eV, as in HSE06. The band gap in HSE06 is 2.19 eV, and without phonons nothing is absorbed between the two.", "The transition across r²SCAN+rVV10's least direct gap, at the zone-boundary point k = (0, 0, 1.5), is forbidden or nearly so: its Kane energy 2|p|²/m is under 0.01 eV. The first transition at that point whose mean Kane energy is 1 eV or more lies 0.33 eV higher.", "Some polarisation reaches 1 per μm at 2.38 eV, and at 2.59 eV all of them do, a spread of 0.21 eV. By axis, it is first reached at 2.38 eV across c and 2.59 eV along c.", "Up to 9 eV, the mean ε₂, smoothed by 0.1 eV, has peaks of 13 at 3.4 eV and 11 at 5.6 eV.", "The mean index rises by 0.4845 from 656 to 486 nm, for an Abbe number of 4.6, which doesn't count, since the crystal absorbs at or near those wavelengths.", "Sunlight (AM1.5G) offers 10.8 mA/cm² above the band gap of 2.19 eV, of which a film 500 nm thick on a mirror, with no reflection at its front, absorbs 7.6 by direct transitions. With only the radiative loss of a perfect absorber with that gap, a film's efficiency would be 13.2%.", "Spin–orbit coupling, which is left out, narrows the least direct gap by 0.24 eV, and may move the onsets by as much. The absorption at 589 nm could then be much stronger.", "The remaining notes are on the crystal's structure and ground state.", "The crystal lies 54 meV per atom above another structure of this formula, one built by analogy with a form of LaCuTeSe, in space group P2_1/c."]}, "run_times": {"this_property": ["HSE06 single point with band energies (8 atoms, 49 k-points, bands at 6 k-points): 44 s on 16 vCPUs (Intel Xeon).", "r²SCAN+rVV10 single point with independent-particle optics (8 atoms, 100 k-points, 128 bands, k·p interpolation between the k-points): 71 s on 4 vCPUs (Intel Xeon).", "r²SCAN+rVV10 single point with independent-particle optics (8 atoms, 100 k-points, 1 k-point for the optics, 40 empty bands): 32 s on 4 vCPUs (Intel Xeon).", "Together these used 19 vCPU-minutes."]}}